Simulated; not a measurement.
{"material": "LaGeI", "space_group": "P-3m1 (164)", "method": "Plane-wave PAW DFT in our DFT code, on a perfect, fully ordered crystal, which may really be disordered, or stable only at another pressure or temperature. The main method, r²SCAN, relaxed it at 0 K within its space group, and searched its primitive cell for a lower electronic or magnetic state. Its Fermi surface is in r²SCAN, PBEsol, LAK (the meta-GGA of Lebeda, Aschebrock and Kümmel), HSE06 and r²SCAN with spin–orbit coupling, all from that structure and any moments, with no further search. Spin–orbit coupling is left out unless it's named. The interpolated bands were cut into sheets at a row of energies, for a thermal mean at 295 K, and Chambers's formula was summed over the electrons' semiclassical orbits on them, without magnetic breakdown. Except in any section on phonons, the scattering isn't calculated. Every state is assumed to have either the same mean free path λ or the same relaxation time, whose size then cancels from the weak-field Hall coefficient. The Hall tensors for assumed scattering in r²SCAN, PBEsol, LAK, HSE06 and r²SCAN with spin–orbit coupling, at 295 and 0 K, and any bands' parts of them, come instead from further runs, in which our own code summed the weak-field limit of Chambers's formula over the sheets' triangles, with no orbits. Those sheets were cut at the usual accuracy.", "definitions": "The Hall tensor R is that of E = (R B) × J, and is negative for electrons. Its mean is a third of its trace. The Hall density is 1/|eR|, from that mean, and counts the carriers only for a single round pocket. ρλ is the resistivity times an equal path, and its mean is that of the mean conductivity. The Hall mobility is the size of the mean R over the mean resistivity, so in an anisotropic metal it mixes directions. It's left out where the anisotropy is extreme, or puts it above the mobility for every choice of axes. The ballistic conductance is per area of the named plane. x lies along a, y in the plane of a and b, and z at right angles to both.", "tests": "Our tests, as shares of a Hall tensor's largest component (or of 0.5e-10 m³/C, if that is more), for assumed scattering: in the main method, finer meshes and sheets moved about 4,000 metals' tensors at 0 K by a median 0.3%, about one in 100 by over 10%, and the worst by 56%. Our own sum over the triangles stands in for the orbits where the usual sheets failed, where ρλ differs over tenfold between directions, or where the tensors at 0 and 295 K lie very far apart. In PBEsol, VASP with BoltzTraP2 repeated 131 cells of up to 8 atoms within a median 2.5% for equal paths and 5% for equal times, though a tenth were over about 20% off, and the worst 73%. The finer settings moved the mean transverse magnetoresistance at 100 T nm by a median 0.3% of itself and up to 20%, where it's over 0.001%. HSE06's k-mesh is twice as coarse as the others', and neither it nor the phonons' meshes were tested.", "lab_check": "Our Hall coefficients missed their lab check, which was fixed beforehand for equal paths. In 15 nonmagnetic compounds at room temperature, two of them silicides and none an aluminide, the main method's differed from the measured ones by a median 59%, with one sign wrong, and 5 of 14 elements' signs were wrong too. For equal times the compounds' differed by 57%, with no sign wrong. With the phonons' own scattering they differed by 39%, with no sign wrong, in the 14 that gave a value. Most of the measurements are of films or were read off figures, and three doubtful ones were left out. Other studies of three of our worst misses, which we looked for only afterwards, differ from those used by up to tenfold and lie nearer to ours, so these figures may overstate our errors up to twofold.", "doubts": ["Dispersion may matter to its structure, and was left out, so any weakly bound layers or chains may lie too far apart.", "Some of these results are doubtful; see the notes after them."], "with_the_phonons'_scattering": "Its phonons weren't calculated, so its stability is unchecked too.", "Hall_coefficient_at_295_K_for_assumed_scattering_1e-10_m3_C": {"r²SCAN": {"equal_mean_free_paths": {"field along a": -30.2, "field along c": -16.7, "mean": -25.7}, "equal_relaxation_times": {"field along a": -3.25, "field along c": -2.54, "mean": -3.01}}, "PBEsol": {"equal_mean_free_paths": {"field along a": -25.5, "field along c": -16.2, "mean": -22.4}, "equal_relaxation_times": {"field along a": -3.26, "field along c": -2.82, "mean": -3.11}}, "LAK": {"equal_mean_free_paths": {"field along a": -27.5, "field along c": -15.7, "mean": -23.6}, "equal_relaxation_times": {"field along a": -3.34, "field along c": -3.22, "mean": -3.3}}, "HSE06": {"equal_mean_free_paths": {"field along a": -17.3, "field along c": -16.1, "mean": -16.9}, "equal_relaxation_times": {"field along a": -1.99, "field along c": -3.93, "mean": -2.64}}, "r²SCAN with spin–orbit coupling": {"equal_mean_free_paths": {"field along a": -31.3, "field along c": -16.6, "mean": -26.4}, "equal_relaxation_times": {"field along a": -2.77, "field along c": -2.38, "mean": -2.64}}}, "its_mean_for_equal_paths": {"sign": "All 5 methods with a value have it negative, though they share that assumption.", "range_across_methods_1e-10_m3_C": 9.5, "as_percent_of_their_mean_size": 41.0}, "from_that_mean": {"r²SCAN": {"sign": "as of electrons", "Hall_density_1e22_per_cm3": 0.243, "Hall_density_per_atom": 0.0821}, "PBEsol": {"sign": "as of electrons", "Hall_density_1e22_per_cm3": 0.279, "Hall_density_per_atom": 0.0942}, "LAK": {"sign": "as of electrons", "Hall_density_1e22_per_cm3": 0.265, "Hall_density_per_atom": 0.0896}, "HSE06": {"sign": "as of electrons", "Hall_density_1e22_per_cm3": 0.37, "Hall_density_per_atom": 0.125}, "r²SCAN with spin–orbit coupling": {"sign": "as of electrons", "Hall_density_1e22_per_cm3": 0.236, "Hall_density_per_atom": 0.0799}}, "by_band_in_r²SCAN_for_equal_paths": {"about": "The bands near the Fermi level, upwards in energy, but for those with next to no part. Two that a screw axis sticks together on a face of the zone count as one.", "bands": [{"percent_of_the_conductivity": 38.5, "part_of_the_mean_Hall_coefficient_1e-10_m3_C": 6.68}, {"percent_of_the_conductivity": 51.2, "part_of_the_mean_Hall_coefficient_1e-10_m3_C": -29.4}, {"percent_of_the_conductivity": 10.3, "part_of_the_mean_Hall_coefficient_1e-10_m3_C": -2.98}]}, "magnetoresistance": {"about": "The rise of the resistivity in a field, in % and to no finer than 0.001, for equal paths. It depends only on the field times the path. A mean is over fields and currents along x, y and z. These values have no lab check.", "transverse_mean": {"r²SCAN": {"100 T nm": 1.9, "1000 T nm": 81.0}, "PBEsol": {"100 T nm": 2.0, "1000 T nm": 82.0}, "LAK": {"100 T nm": 1.9, "1000 T nm": 79.0}, "HSE06": {"100 T nm": 1.8, "1000 T nm": 79.0}, "r²SCAN with spin–orbit coupling": {"100 T nm": 1.9, "1000 T nm": 81.0}}, "longitudinal_mean": {"r²SCAN": {"100 T nm": 1.1, "1000 T nm": 7.6}, "PBEsol": {"100 T nm": 1.2, "1000 T nm": 8.5}, "LAK": {"100 T nm": 1.2, "1000 T nm": 8.3}, "HSE06": {"100 T nm": 1.2, "1000 T nm": 8.9}, "r²SCAN with spin–orbit coupling": {"100 T nm": 1.0, "1000 T nm": 7.6}}, "in_r²SCAN_at_100_T_nm": {"field along x": {"current along x": 0.073, "current along y": 0.13, "current along z": 2.2}, "field along y": {"current along x": 0.13, "current along y": 0.07, "current along z": 2.2}, "field along z": {"current along x": 3.4, "current along y": 3.4, "current along z": 3.1}}}, "Fermi_surface": {"r²SCAN": {"rho_lambda_1e-16_ohm_m2": {"along a": 25.6, "along c": 2080.0, "mean": 38.2}, "mean_speed_1e5_m_s": 5.35, "ballistic_conductance_1e15_S_m2": {"(0001)": 0.0239, "(10-10)": 0.243, "(11-20)": 0.253, "(10-11)": 0.231}}, "PBEsol": {"rho_lambda_1e-16_ohm_m2": {"along a": 25.3, "along c": 1420.0, "mean": 37.6}, "mean_speed_1e5_m_s": 4.93, "ballistic_conductance_1e15_S_m2": {"(0001)": 0.0292, "(10-10)": 0.246, "(11-20)": 0.257, "(10-11)": 0.235}}, "LAK": {"rho_lambda_1e-16_ohm_m2": {"along a": 24.8, "along c": 2150.0, "mean": 37.0}, "mean_speed_1e5_m_s": 5.76, "ballistic_conductance_1e15_S_m2": {"(0001)": 0.024, "(10-10)": 0.251, "(11-20)": 0.261, "(10-11)": 0.239}}, "HSE06": {"rho_lambda_1e-16_ohm_m2": {"along a": 23.9, "along c": 2280.0, "mean": 35.6}, "mean_speed_1e5_m_s": 6.74, "ballistic_conductance_1e15_S_m2": {"(0001)": 0.0244, "(10-10)": 0.261, "(11-20)": 0.271, "(10-11)": 0.249}}, "r²SCAN with spin–orbit coupling": {"rho_lambda_1e-16_ohm_m2": {"along a": 25.8, "along c": 2240.0, "mean": 38.4}, "mean_speed_1e5_m_s": 5.32, "ballistic_conductance_1e15_S_m2": {"(0001)": 0.0234, "(10-10)": 0.241, "(11-20)": 0.252, "(10-11)": 0.23}}}, "at_0_K": {"Hall_coefficient_1e-10_m3_C": {"r²SCAN": {"equal_mean_free_paths": {"field along a": -16.9, "field along c": -17.9, "mean": -17.2}, "equal_relaxation_times": {"field along a": -4.52, "field along c": -3.32, "mean": -4.12}}}, "largest_change_of_a_component_with_finer_meshes_and_sheets_in_r²SCAN": {"equal_mean_free_paths": {"1e-10_m3_C": 0.064, "percent_of_the_largest_component": 0.4}, "equal_relaxation_times": {"1e-10_m3_C": 0.077, "percent_of_the_largest_component": 1.7}}}, "copper_calculated_likewise": {"Hall_coefficient_at_295_K_1e-10_m3_C": {"with_the_phonons'_scattering": {"r²SCAN": -0.399, "PBEsol": -0.389, "RPBE": -0.477}, "equal_mean_free_paths": {"r²SCAN": -0.357, "PBEsol": -0.358, "LAK": -0.35, "HSE06": -0.375}, "equal_relaxation_times": {"r²SCAN": -0.452, "PBEsol": -0.453, "LAK": -0.444, "HSE06": -0.472}}, "transverse_magnetoresistance_at_100_T_nm_percent": {"r²SCAN": 0.027, "PBEsol": 0.027, "LAK": 0.027, "HSE06": 0.028}}, "structure_in_r²SCAN": {"conventional_cell": {"lengths_A": [4.4209, 4.4209, 11.9865], "angles_deg": [90.0, 90.0, 120.0]}, "primitive_vectors_A": [[4.4209, 0.0, 0.0], [-2.2104, 3.8286, 0.0], [0.0, 0.0, 11.9865]], "fractional_sites": [["La", 0.0, 0.0, 0.1703], ["La", 0.0, 0.0, 0.8297], ["Ge", 0.3333, 0.6667, 0.0104], ["Ge", 0.6667, 0.3333, 0.9896], ["I", 0.3333, 0.6667, 0.6538], ["I", 0.6667, 0.3333, 0.3462]]}, "notes_on_the_results": {"doubts": ["In r²SCAN its ρλ differs 81-fold between directions, so a polycrystal's Hall coefficient can lie far from this mean.", "In r²SCAN, PBEsol, LAK, HSE06 and r²SCAN with spin–orbit coupling it conducts so poorly in some direction that the Hall components with the current or the Hall voltage along it, and so their mean, may be numerically unsure."]}, "run_times": ["r²SCAN relaxation of the crystal, with a search for lower electronic states, in our DFT code (6 atoms): 94 s on 32 vCPUs (Intel Xeon).", "r²SCAN Fermi sheets at 295 K, with their orbits in a magnetic field, in our DFT code (6 atoms): 43 s on 16 vCPUs (Intel Xeon).", "r²SCAN Fermi sheets at 0 K, with their orbits in a magnetic field, in our DFT code, 2 runs (6 atoms): 21 to 36 s each on 16 vCPUs (AMD EPYC, Intel Xeon).", "PBEsol Fermi sheets at 295 K, with their orbits in a magnetic field, in our DFT code (6 atoms): 55 s on 16 vCPUs (Intel Xeon).", "LAK Fermi sheets at 295 K, with their orbits in a magnetic field, in our DFT code (6 atoms): 50 s on 16 vCPUs (AMD EPYC).", "HSE06 Fermi sheets at 295 K, with their orbits in a magnetic field, in our DFT code (6 atoms): 106 s on 16 vCPUs (Intel Xeon).", "r²SCAN with spin–orbit coupling Fermi sheets at 295 K, with their orbits in a magnetic field, in our DFT code (6 atoms): 121 s on 16 vCPUs (Intel Xeon).", "r²SCAN Fermi sheets at 295 K, for the sum over their triangles, in our DFT code (6 atoms): 71 s on 16 vCPUs (AMD EPYC).", "PBEsol Fermi sheets at 295 K, for the sum over their triangles, in our DFT code (6 atoms): 50 s on 16 vCPUs (AMD EPYC).", "LAK Fermi sheets at 295 K, for the sum over their triangles, in our DFT code (6 atoms): 76 s on 16 vCPUs (Intel Xeon).", "HSE06 Fermi sheets at 295 K, for the sum over their triangles, in our DFT code (6 atoms): 85 s on 16 vCPUs (AMD EPYC).", "r²SCAN with spin–orbit coupling Fermi sheets at 295 K, for the sum over their triangles, in our DFT code (6 atoms): 348 s on 16 vCPUs (Intel Xeon).", "r²SCAN Fermi sheets at 0 K, for the sum over their triangles, in our DFT code (6 atoms): 70 s on 16 vCPUs (Intel Xeon)."]}